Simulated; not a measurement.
{"formula": "YMg3", "space_group": "P6_3/mmc", "property": "optical response and colour of a metal", "method": {"name": "r²SCAN", "program": "dft", "known_error": "In our tests on 21 metals, its reflectance near 633 nm missed the measured one by 4 percentage points in the median, but by 19 to 28 in copper, TiN and AuAl₂, and in an earlier test by 38 in VN."}, "notes": ["The spectrum is that of independent particles, without local fields or spin–orbit coupling. The free electrons' damping isn't calculated, but taken as 0.1 eV. The transitions between bands are smeared by 0.1 eV, and their lifetimes, which would smooth peaks and dips, are left out.", "A reflectance is a flat surface's at normal incidence, and the colour is that of its mirror reflection in daylight. They and ε are means over polarisations. The film is free-standing and has that mean ε, and the sunlight is AM1.5G. The sphere is far smaller than the wavelength, and a value for a range is a mean over photon energy.", "The lowest plasmon is taken as the first energy at which ε₁ rises through zero with an ε₂ under 2, or under 5 if that zero is sharp. The strongest peak of energy loss can lie far higher. Over 8 eV ε₁ often grazes zero, so the plasmon can be many eV wide, and another zero could have counted. Its energy hasn't been tested against measurement."], "structure": {"cell": {"a": 6.694, "c": 5.166}, "sites": [["Y", "2c", "1/3", "2/3", 0.25], ["Mg", "6h", 0.8383, 0.6766, 0.25]], "relaxed_in": "r²SCAN", "starting_structure": "a calculated one from the Alexandria database"}, "values": {"unscreened_plasma_energy_of_free_electrons_eV": 3.7, "least_unscreened_plasma_energy_over_polarisations_eV": 3.6, "polarisation_of_plasmon_and_onset": "none, as they are those of the mean ε", "lowest_plasmon_eV": 11.39, "interband_onset_eV": null, "reflectance_percent": {"450 nm": 55, "550 nm": 64, "633 nm": 67, "650 nm": 66}, "permittivity_at_633_nm": {"ε1": -12, "ε2": 18}, "interband_ε2": {"0.5 eV": 88, "0.75 eV": 55, "1 eV": 32, "1.25 eV": 22, "1.5 eV": 28, "2 eV": 17, "3 eV": 9.4, "5 eV": 4.4}, "plasmonic_quality_−ε1/ε2_at_633_nm": 0.65, "colour_CIELAB": {"L*": 84, "a*": 1, "b*": 8, "C*": 8}, "sunlight_absorbed_by_an_opaque_piece_percent": 35, "daylight_through_a_10_nm_film_percent": 32, "width_of_hyperbolic_range_eV": 0.0, "absorption_of_a_small_sphere_in_water_um2_per_um3": {"400 to 700 nm": 22, "700 to 1350 nm": 5.3}, "mean_interband_ε2_from_800_to_2500_nm": 40}, "ground_state": {"method": "r²SCAN", "program": "dft", "energy_above_hull_meV_per_atom": 9, "magnetic_order": "none"}, "notes_on_the_results": {"notes": ["The free electrons' plasma energy is 3.70 eV (3.8 across c and 3.6 along c). With the transitions between bands, the lowest plasmon lies at 11.39 eV, where the mean ε₁ rises through zero and ε₂, with the free electrons' part, is 0.15.", "The mean ε₂ of the transitions between bands is already over 1 at 0.3 eV, the lowest energy that is looked at, so no onset is given. A clear window, in which it stays under 1 just above the plasmon, is looked for only where the plasmon lies under 5 eV.", "At 633 nm, by axis, ε is −8.7 + 18i across c and −18 + 18i along c. Depending on the polarisation, it reflects 63% across c and 74% along c, a contrast of 11 points.", "The absorption of a small sphere of it in water has no strong, clear peak between 0.5 and 5 eV, but rises to 115 μm² per μm³ by 5 eV. The sphere's plasmon needs ε₁ near −3.5 and a small ε₂.", "From 1.33 eV to 1.45 eV, ε₁ is negative for one polarisation and positive for another. But to count as hyperbolic it has to be larger in size than ε₂ in both, and no such range is 0.05 eV wide. Within that stretch it comes nearest at 1.40 eV, where ε is −5.7 + 19i across c and 2.2 + 33i along c.", "The remaining notes are on the crystal's structure and ground state.", "The crystal's relaxation began in space group Cmcm with 8 atoms in the primitive cell, and ended within 0.03 Å of the higher symmetry of space group P6_3/mmc.", "The crystal lies 9 meV per atom above another structure of this formula, one from the Materials Project in space group Fm-3m."]}, "run_times": {"this_property": ["r²SCAN single point with independent-particle optics (8 atoms, 300 k-points, 110 bands, k·p interpolation between the k-points): 60 s on 4 vCPUs (AMD EPYC)."]}}